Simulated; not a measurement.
{"material": "amorphous Si₅₆C₄₄ at 2.342 g/cm³", "family": "covalent amorphous films", "design": {"base": "C", "second": "Si", "second_percent": 56, "third": null, "third_percent": 0, "fourth": null, "fourth_percent": 0, "packing": 92}, "nominal_atomic_percent": {"C": 44.0, "Si": 56.0}, "method": "One cell of this glass, which learned potentials quenched from the melt and DFT then relaxed. One cell's values scatter about the glass's. Springs hindered gas molecules from forming while it was hot, and where there is Si they also hinder any O from bonding to C or H. The density is an input. So fast a quench leaves far more dangling bonds than a real film has, and the composition may really crystallise or unmix. VASP then calculated the cells in r²SCAN+rVV10 at one k-point, without spin. A cell counts as relaxed if no force is over 0.15 eV/Å. A learned potential proposes how the ions follow a strain or a field, and directions in which it slides are pinned. That can leave one cell's modulus a fifth too high. The moduli are Voigt's averages, an upper bound. Neighbours are counted within 0.4 Å of the sum of their covalent radii but not across four-membered rings, and their means are over the atoms other than hydrogen. The mean bond length averages each kind of bond's median, and leaves out bonds to hydrogen. The formation energy is from the elements' crystals and molecules, whose runs had their own cutoff and k-meshes, with no correction. The electrons' responses are plain r²SCAN's. The spectrum is of independent electrons on a finer mesh, with the empty bands raised by HSE06's shift. The index is at 633 nm, from ε∞ in a finite field, with that spectrum's dispersion. A defect's absorption can pull a cell's index below √ε∞.", "check_against_measurements": {"summary": "Against measurements on deposited films, at their measured densities, this method's mean error, and its root-mean-square error in a change, were: Young's modulus 15% high and 31% (9 cases, and 4 with no value); index 31% high and 76% (10 cases, and 7 with no value); dielectric constant κ 4% low and 23% (13 cases, and 1 with no value). Over amorphous materials of all sorts, they were 1% high and 2% for 50 bond lengths, and 1% high and 13% for 53 coordination numbers. The index did no better than predicting no change. No formation energy or thermal conductivity was compared.", "properties": {"Young's modulus": {"bar": "missed, with an error in a change of 31%, against a bar of 22% and 143% for predicting no change", "least_change_taken_as_resolved": "37%"}, "dielectric constant κ": {"bar": "missed, with an error in a change of 23%, against a bar of 15% and 40% for predicting no change", "least_change_taken_as_resolved": "27%"}, "mean bond length": {"bar": "missed, with an error in a change of 2.7% among films, against a bar of 2% and 22% for predicting no change", "least_change_taken_as_resolved": "4%"}, "mean coordination number": {"bar": "missed, with an error in a change of 13% (15% among films), against a bar of 10% and 69% for predicting no change", "least_change_taken_as_resolved": "17%"}}, "failed": {"refractive index": "an error in a change of 76%, against a bar of 3.5% and 18% for predicting no change"}}, "atoms_in_the_cell": {"C": 44, "Si": 56}, "density_g_per_cm3": 2.342, "youngs_modulus_gpa": 174.966, "mean_coordination": 3.82, "mean_bond_length_angstrom": 1.981, "formation_energy_ev_per_atom": 0.33, "pressure_gpa": -8.165, "static_dielectric_constant": 15.486, "refractive_index": 2.978, "bulk_modulus_gpa": 81.622, "shear_modulus_gpa": 76.556, "electronic_dielectric_constant": 9.999, "hse06_gap_between_levels_at_gamma_ev": 0.724, "failures": [], "structure_from_the_learned_potential": {"cubic_cell_side_angstrom": 11.421, "positions_angstrom": {"C": [[7.097, 0.137, 9.253], [10.314, 3.761, 1.251], [1.859, 3.548, 2.453], [4.577, 6.215, 11.343], [5.827, 11.197, 0.574], [7.145, 4.978, 5.71], [4.332, 1.742, 1.736], [5.476, 5.452, 2.952], [8.057, 7.554, 7.46], [10.15, 3.89, 4.655], [6.823, 7.887, 4.736], [5.55, 2.796, 10.445], [9.59, 6.844, 5.326], [2.073, 2.629, 5.857], [11.183, 7.0, 8.278], [10.748, 2.115, 7.549], [5.824, 11.093, 3.679], [6.71, 8.471, 10.25], [2.698, 2.874, 8.456], [6.105, 5.441, 8.677], [2.426, 3.357, 11.125], [2.734, 5.885, 8.701], [7.197, 5.679, 0.119], [0.093, 4.274, 9.794], [11.387, 5.969, 2.931], [11.231, 0.759, 4.803], [3.797, 9.537, 5.525], [7.317, 2.799, 1.587], [3.158, 0.573, 4.298], [4.722, 1.085, 6.914], [4.127, 4.562, 6.21], [1.059, 2.726, 3.132], [6.522, 10.155, 6.63], [8.479, 1.286, 4.498], [5.089, 7.661, 7.492], [5.785, 2.633, 4.462], [7.043, 2.686, 7.585], [9.229, 4.928, 8.041], [8.969, 9.945, 5.447], [4.606, 10.346, 9.212], [6.47, 8.267, 1.81], [8.734, 2.716, 10.087], [8.239, 5.666, 2.876], [1.08, 5.735, 5.875]], "Si": [[6.282, 1.873, 6.176], [6.099, 10.332, 10.342], [5.731, 11.216, 7.941], [3.941, 10.35, 3.718], [9.941, 0.822, 3.326], [1.973, 4.273, 9.426], [1.54, 1.503, 4.436], [7.266, 11.216, 5.098], [3.547, 11.366, 6.009], [6.607, 7.332, 8.587], [5.895, 1.828, 0.694], [0.554, 4.008, 0.178], [3.695, 2.729, 6.911], [10.667, 3.087, 2.98], [3.597, 2.312, 10.023], [11.013, 5.699, 4.721], [10.509, 10.851, 5.856], [8.398, 4.49, 4.344], [4.002, 5.472, 1.657], [1.429, 5.381, 2.012], [1.267, 2.058, 7.449], [5.518, 4.475, 4.802], [3.32, 3.28, 1.36], [9.9, 5.688, 1.907], [4.48, 5.808, 7.67], [10.434, 5.764, 9.392], [7.145, 2.052, 9.322], [8.857, 2.966, 0.413], [8.778, 8.437, 4.371], [2.362, 9.015, 6.892], [8.759, 10.583, 9.05], [10.057, 2.176, 5.568], [7.445, 4.45, 7.55], [7.468, 2.549, 3.541], [3.949, 11.36, 1.028], [1.324, 6.749, 7.426], [3.951, 8.73, 8.591], [3.232, 11.38, 9.972], [10.675, 0.231, 8.031], [2.283, 4.485, 5.711], [10.02, 3.354, 8.828], [6.616, 6.988, 3.143], [4.75, 1.347, 3.553], [6.419, 10.247, 2.091], [8.364, 9.116, 1.903], [1.629, 11.085, 8.106], [8.554, 8.739, 10.811], [9.037, 6.398, 11.224], [7.713, 6.708, 5.806], [6.155, 7.327, 0.223], [7.01, 4.771, 1.809], [5.504, 8.751, 5.963], [3.435, 6.934, 10.055], [9.732, 6.683, 7.244], [5.891, 4.821, 10.428], [8.17, 9.4, 7.103]]}}, "structure_relaxed_by_dft": {"cubic_cell_side_angstrom": 11.421, "positions_angstrom": {"C": [[7.126, 0.132, 9.258], [10.278, 3.773, 1.277], [1.849, 3.606, 2.484], [4.581, 6.216, 11.329], [5.825, 11.188, 0.558], [7.119, 4.984, 5.719], [4.302, 1.708, 1.75], [5.474, 5.454, 2.967], [8.072, 7.566, 7.474], [10.131, 3.873, 4.663], [6.852, 7.897, 4.737], [5.513, 2.789, 10.451], [9.593, 6.841, 5.34], [2.054, 2.627, 5.845], [11.182, 7.03, 8.303], [10.724, 2.122, 7.527], [5.817, 11.065, 3.662], [6.724, 8.462, 10.254], [2.65, 2.848, 8.472], [6.11, 5.44, 8.664], [2.396, 3.335, 11.162], [2.73, 5.886, 8.685], [7.184, 5.671, 0.132], [0.084, 4.285, 9.8], [11.371, 5.998, 2.943], [11.222, 0.754, 4.742], [3.842, 9.539, 5.51], [7.288, 2.796, 1.598], [3.159, 0.56, 4.312], [4.735, 1.094, 6.925], [4.104, 4.571, 6.213], [1.045, 2.736, 3.127], [6.589, 10.23, 6.585], [8.423, 1.223, 4.531], [5.124, 7.686, 7.48], [5.756, 2.639, 4.473], [7.042, 2.71, 7.62], [9.243, 4.947, 8.037], [9.02, 9.909, 5.42], [4.635, 10.344, 9.18], [6.474, 8.271, 1.812], [8.716, 2.744, 10.094], [8.22, 5.675, 2.891], [1.054, 5.712, 5.9]], "Si": [[6.158, 2.074, 6.24], [6.117, 10.312, 10.333], [5.771, 11.236, 7.936], [3.958, 10.346, 3.725], [9.923, 0.77, 3.265], [1.96, 4.279, 9.444], [1.544, 1.499, 4.406], [7.383, 11.061, 4.974], [3.546, 11.369, 6.023], [6.63, 7.335, 8.602], [5.87, 1.817, 0.701], [0.527, 4.047, 0.204], [3.652, 2.753, 6.928], [10.633, 3.042, 2.993], [3.554, 2.292, 10.048], [10.988, 5.668, 4.726], [10.579, 10.831, 5.814], [8.373, 4.479, 4.356], [4.012, 5.467, 1.663], [1.41, 5.42, 1.991], [1.222, 2.094, 7.424], [5.491, 4.508, 4.777], [3.309, 3.284, 1.398], [9.88, 5.686, 1.925], [4.502, 5.821, 7.652], [10.428, 5.786, 9.424], [7.118, 2.061, 9.365], [8.851, 2.95, 0.431], [8.827, 8.388, 4.362], [2.356, 9.012, 6.807], [8.796, 10.586, 9.079], [10.04, 2.135, 5.562], [7.448, 4.486, 7.564], [7.452, 2.528, 3.563], [3.944, 11.313, 1.037], [1.317, 6.73, 7.449], [3.951, 8.742, 8.545], [3.261, 11.364, 9.961], [10.705, 0.22, 7.994], [2.268, 4.476, 5.694], [10.026, 3.37, 8.827], [6.652, 6.979, 3.142], [4.747, 1.336, 3.564], [6.425, 10.234, 2.079], [8.357, 9.087, 1.898], [1.701, 11.09, 8.012], [8.57, 8.739, 10.848], [9.039, 6.402, 11.239], [7.716, 6.708, 5.82], [6.16, 7.321, 0.231], [6.995, 4.764, 1.823], [5.559, 8.777, 5.95], [3.454, 6.933, 10.032], [9.737, 6.685, 7.252], [5.88, 4.82, 10.42], [8.216, 9.408, 7.105]]}}, "run_times": ["melt and quenches on learned NEPs in LAMMPS, and an anneal on PET-MAD-S 1.6, 6 runs (100 atoms): 4,724 to 5,529 s each on 4 vCPUs (AMD EPYC).", "r²SCAN+rVV10 relaxation in VASP, 5 runs (100 atoms): 303 to 980 s each on 16 vCPUs (AMD EPYC, Intel Xeon).", "r²SCAN response to a field in VASP, 2 runs (100 atoms): 2,046 to 2,385 s each on 16 vCPUs (AMD EPYC).", "r²SCAN response to a field in VASP (again, by damped steps, as the Born charges had missed their sum rule), 2 runs (100 atoms): 5,191 to 6,049 s each on 16 vCPUs (AMD EPYC).", "r²SCAN+rVV10 force constants in VASP, 2 runs (100 atoms): 464 to 924 s each on 16 vCPUs (AMD EPYC, Intel Xeon).", "r²SCAN+rVV10 elastic constants in VASP, 5 runs (100 atoms): 682 to 1,230 s each on 16 vCPUs (AMD EPYC, Intel Xeon).", "HSE06 levels in VASP, 3 runs (100 atoms): 83 to 134 s each on 16 vCPUs (AMD EPYC, Intel Xeon).", "r²SCAN optical spectrum in VASP, 3 runs (100 atoms): 452 to 643 s each on 16 vCPUs (AMD EPYC).", "r²SCAN response to a field in VASP, with no result: 63 s on 16 vCPUs (AMD EPYC)."]}